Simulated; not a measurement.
{"subject": "Segregation of C to the coincidence interface of Cu(111) with bcc Ta(110)", "series": ["Guests at the coincidence interface of Cu(111) with bcc Ta(110), in which the guest changes", "C at the interfaces of Cu (fcc), in which the other material or the faces that meet changes"], "method": "Plane-wave PAW r²SCAN, at a cutoff of 450 eV, with no spin–orbit coupling, zero-point energy or entropy. The periodic cell has 138 sites and one guest for every 0.78 nm² of the interface, 8.8 Å from its images. Its size is fixed, and its second interface, whose atoms are held, is 14.7 Å away across the Cu. The learned potential PET-MAD proposed forms at the interface from 104 starts. r²SCAN relaxed 7 of those forms, mostly the likeliest to be lowest. The perfect crystal, in a cell of 108 sites, was searched likewise. The starts had the guest both on sites and in holes, and an atom that it replaces goes to the perfect crystal. A guest beside a vacancy wasn't tried, and a large one may lie lower there. Nor was it tried on the sites of the Ta or inside that, where it may lie lower. Relaxations ran to 0.015 eV/Å, looser than the program's default, on 5 k-points with a Gaussian smearing of 0.25 eV. Each energy is a single point on 31 k-points, at a smearing of 0.15 eV, with a search for lower electronic states, extrapolated to no smearing. In those the program solves a few k-points and interpolates to the rest, which isn't its default, and the search's trials take a coarser mesh. The other cells' meshes are about as dense. The other methods are such single points on r²SCAN's lowest structures, scaled to their own volume of Cu: PBEsol (390 eV, lengths × 0.9964) and RPBE (390 eV, lengths × 1.0269). Neighbours are an element's atoms up to 1.25 times as far as its nearest. A segregation energy is a form's energy less that of the guest's lowest form in the perfect crystal, so a negative one means that the interface binds it. Whether the guest would dissolve or precipitate isn't tested.", "known_errors": "In our tests on 6 cases at interfaces, twice the area moved the lowest segregation energy by 0.04 eV on average (8% of the mean size, and at most 0.11 eV), and the change in the work of separation by 0.07 eV on average (8% of the mean size, and at most 0.18 eV). Harder searches on other potentials found a form over 0.05 eV lower, in the bulk or at the interface, in none of 20 random cases, and on the faces in 4 of 20. None of those tests had a compound wire or SiO2. ", "lab_check": "Too few measurements could be compared to pass or fail our segregation energies at interfaces. Against the only one, a loosely measured enthalpy at Al's interface with Al₂O₃, r²SCAN bound the guest too weakly, by 57% of the measured size.", "clean_interface": {"method": "r²SCAN", "surface_cells_of_wire_and_partner": [14, 10], "angle_between_their_shortest_lattice_vectors_deg": 10.2, "wire_strain_percent": 0, "partner_principal_strains_percent": [3.1, -2.7], "wire_thickness_A": 14.7, "partner_thickness_A": 9.2, "wire_atoms_in_a_full_layer": 14, "wire_atoms_added_at_the_interface": 0, "wires_outer_layers": [{"atoms": 14, "spacing_from_the_partners_first_layer_A": 2.31}], "pairs_across_the_interface": {"Cu-Ta": {"shortest_A": 2.53, "within_3.62_A": {"pairs_per_nm2": 58.1, "mean_A": 2.99}}}, "work_of_separation_J_m2": 3.49, "work_of_parting_one_layer_within_the_wire_J_m2": 3.08, "found_by": "learned potentials' searches over translations and the number of the wire's atoms, with the lowest forms relaxed in r²SCAN. The orientation and termination were chosen, and the interface was kept sharp."}, "in_the_perfect_crystal": [{"form": "interstitial", "r²SCAN": {"nearest_site_of_the_clean_cell_A": 1.79, "guest_to_neighbours_A": {"Cu": [1.9, 1.9, 1.91, 1.91, 1.91, 1.91]}, "guest_Voronoi_volume_A3": 6.9, "largest_move_of_the_host_A": 0.12, "guest_Bader_charge_e": -1.01}}, {"form": "off its site, with one Cu site left empty 1.6 Å away", "r²SCAN": {"site_without_the_guest": {"neighbours": "12 Cu at a mean 2.53 Å", "Voronoi_volume_A3": 11.4}, "guest_off_that_site_A": 1.55, "guest_to_neighbours_A": {"Cu": [1.89, 1.89, 1.89, 1.89, 2.04]}, "guest_Voronoi_volume_A3": 9.7, "largest_move_of_the_host_A": 0.09, "guest_Bader_charge_e": -0.89, "above_the_lowest_eV": 1.0}}], "at_the_interface": [{"form": "interstitial, 1.1 Å from the plane, towards the Ta", "such_places_per_nm2": 1.29, "r²SCAN": {"nearest_site_of_the_clean_cell_A": 1.7, "guest_to_neighbours_A": {"Ta": [2.06, 2.07, 2.18, 2.19, 2.26], "Cu": [2.29]}, "guest_Voronoi_volume_A3": 10.4, "largest_move_of_the_host_A": 0.4, "guest_Bader_charge_e": -1.86, "segregation_energy_eV": -3.35}}, {"form": "interstitial, 1.1 Å from the plane, towards the Ta", "such_places_per_nm2": 1.29, "r²SCAN": {"nearest_site_of_the_clean_cell_A": 1.66, "guest_to_neighbours_A": {"Ta": [2.06, 2.07, 2.18, 2.19, 2.25], "Cu": [2.32]}, "guest_Voronoi_volume_A3": 10.4, "largest_move_of_the_host_A": 0.43, "guest_Bader_charge_e": -1.86, "segregation_energy_eV": -3.33}}, {"form": "interstitial, 1.1 Å from the plane, towards the Ta", "such_places_per_nm2": 1.29, "r²SCAN": {"nearest_site_of_the_clean_cell_A": 1.68, "guest_to_neighbours_A": {"Ta": [2.06, 2.07, 2.18, 2.18, 2.27], "Cu": [2.21]}, "guest_Voronoi_volume_A3": 10.1, "largest_move_of_the_host_A": 0.43, "guest_Bader_charge_e": -1.86, "segregation_energy_eV": -3.27}}, {"form": "interstitial, 1.1 Å from the plane, towards the Ta", "such_places_per_nm2": 1.29, "r²SCAN": {"nearest_site_of_the_clean_cell_A": 1.66, "guest_to_neighbours_A": {"Ta": [2.06, 2.07, 2.17, 2.18, 2.27], "Cu": [2.23]}, "guest_Voronoi_volume_A3": 10.1, "largest_move_of_the_host_A": 0.44, "guest_Bader_charge_e": -1.86, "segregation_energy_eV": -3.26}}, {"form": "interstitial, 1.2 Å from the plane, towards the Ta", "such_places_per_nm2": 1.29, "r²SCAN": {"nearest_site_of_the_clean_cell_A": 1.72, "guest_to_neighbours_A": {"Ta": [2.06, 2.07, 2.18, 2.2, 2.21], "Cu": [2.57, 3.15, 3.2]}, "guest_Voronoi_volume_A3": 10.8, "largest_move_of_the_host_A": 0.39, "guest_Bader_charge_e": -1.85, "segregation_energy_eV": -3.24}}, {"form": "interstitial, 1.2 Å from the plane, towards the Ta", "such_places_per_nm2": 1.29, "r²SCAN": {"nearest_site_of_the_clean_cell_A": 1.67, "guest_to_neighbours_A": {"Ta": [2.06, 2.06, 2.18, 2.2, 2.2], "Cu": [2.67, 3.14, 3.2]}, "guest_Voronoi_volume_A3": 10.9, "largest_move_of_the_host_A": 0.43, "guest_Bader_charge_e": -1.84, "segregation_energy_eV": -3.21}}], "lowest_form": {"segregation_energy_eV": {"r²SCAN": -3.35, "PBEsol": -3.23, "RPBE": -3.32}, "agreement": "The methods agree on the sign. In r²SCAN, PBEsol and RPBE the interface binds the guest. They span 0.12 eV, or 4% of the largest."}, "cohesion": {"method": "The cell is parted between its two materials by 13 Å of vacuum, with a dipole correction, and relaxed. The change in the work of separation is the guest's energy on the faces less that in its lowest form at the interface (Rice and Wang's measure), so a positive one strengthens it and a negative one embrittles it. This is ideal brittle parting, with no plasticity, and it matters only as far as the guest gathers there. r²SCAN relaxed 4 of the potential's forms on the faces. The two materials stay joined at the cell's second interface.", "lab_check": "This sort missed its lab check, of the sign of a guest's effect on adhesion. With the guest in the lowest form that counted on either face, r²SCAN (in some cases r²SCAN+rVV10) had the right sign in 12 of 13 cases where it lowers a measured adhesion, and in 6 of 11 where it raises one (3 of 11 before we found values on oxides' faces unsound, and stopped counting them). With the guest kept on the wire's face those were 9 of 13 and 9 of 11. Most of the measurements are loose, and a bare face can be far more reactive than a real one.", "doubts": ["Some of these results are doubtful; see the notes after them."], "with_the_guest_on_the_face_of_the_wire": {"form": "added, 0.7 Å beneath the outermost plane of the face of Cu", "r²SCAN": {"guest_to_neighbours_A": {"Cu": [1.87, 1.87, 1.87, 1.98, 1.99, 1.99]}, "guest_Voronoi_volume_A3": 7.3, "largest_move_of_the_host_A": 0.28, "guest_Bader_charge_e": -1.01, "change_in_work_function_eV": 0.03, "segregation_energy_eV": -0.28}, "change_in_work_of_separation_eV_per_guest": {"r²SCAN": 3.07, "PBEsol": 2.95, "RPBE": 3.12}, "at_this_coverage": {"r²SCAN": {"J_m2": 0.63, "percent_of_the_clean_work": 18.2}}, "agreement": "The methods agree on the sign. In r²SCAN, PBEsol and RPBE it raises the work of this parting, which isn't the easiest. They span 0.17 eV, or 5% of the largest."}, "with_the_guest_on_the_face_of_the_other_material": {"form": "added, 0.3 Å beyond the outermost plane of the face of Ta", "r²SCAN": {"guest_to_neighbours_A": {"Ta": [2.06, 2.06, 2.2, 2.2, 2.48]}, "largest_move_of_the_host_A": 0.35, "guest_Bader_charge_e": -1.85, "change_in_work_function_eV": -0.04, "segregation_energy_eV": -3.96}, "change_in_work_of_separation_eV_per_guest": {"r²SCAN": -0.61, "PBEsol": -0.46, "RPBE": -0.55}, "at_this_coverage": {"r²SCAN": {"J_m2": -0.13, "percent_of_the_clean_work": -3.6}}, "agreement": "The methods agree on the sign. In r²SCAN, PBEsol and RPBE it lowers the work of separation of the interface. They span 0.15 eV, or 25% of the largest."}, "notes_on_the_results": {"doubts": ["The clean Cu parts more easily within itself, so this isn't where the joint would break, and its own atoms may also gain by staying on the other face."]}}, "structure": {"about": "The lowest form at the interface, relaxed in r²SCAN, in Å, from the guest outwards. The interface is normal to z.", "cell": [[7.585, 4.379, 0.0], [-2.528, 8.758, 0.0], [0.913, 1.747, 23.986]], "atoms": "C 0.00 0.00 0.00; Ta 1.98 0.56 -0.04; Ta -2.00 -0.53 -0.19; Ta 0.61 -2.09 0.03; Ta -0.63 2.10 -0.12; Ta -0.01 0.03 2.26; Cu 0.62 -0.22 -2.19; Cu -1.74 -0.10 -2.66; Cu -0.41 2.05 -2.64; Cu -0.69 -2.47 -2.20; Ta 1.02 2.66 2.27; Ta -1.02 -2.61 2.33; Ta -2.28 1.76 2.27; Cu 2.01 1.97 -2.38; Ta 2.27 -1.74 2.35; Cu 2.10 -2.28 -2.18; Cu 3.29 -0.12 -2.29; Ta -3.32 -0.86 2.31; Ta -2.64 -3.19 0.03; Ta 2.64 3.19 -0.05; Ta 3.92 -1.36 0.04; Ta 3.32 0.89 2.39; Cu -2.83 2.11 -2.26; Ta -4.00 1.40 0.00; Cu -3.11 -2.25 -2.35; Cu -0.44 0.55 -4.57; Cu 0.74 -1.67 -4.27; Cu -4.16 -0.08 -2.37; Ta -0.35 -4.82 0.06; Cu 0.93 4.11 -2.40; Ta 0.31 4.85 0.00; Cu 2.02 0.53 -4.39; Ta -1.66 -0.41 4.59; Ta 1.65 0.47 4.62; Cu 0.96 -4.47 -2.16; Cu -1.76 -1.68 -4.47; Ta -1.27 4.39 2.30; Ta -0.63 2.20 4.58; Ta 0.62 -2.14 4.66; Cu 0.83 2.77 -4.56; Cu -1.83 -4.67 -2.18; Cu -3.03 0.61 -4.53; Cu -1.76 2.78 -4.47; Cu 4.58 -2.46 -2.30; Cu 3.30 -1.64 -4.34; Cu -0.50 -3.86 -4.29; Ta -2.00 -5.24 2.36; Ta 2.00 5.28 2.32; Cu 2.05 -3.82 -4.35; Ta 2.65 3.10 4.59; Ta -2.64 -3.04 4.65; Ta -3.91 1.35 4.61; Cu 3.31 2.77 -4.45; Ta 3.92 -1.30 4.68; Cu -3.02 -3.83 -4.36; Cu -0.49 -0.93 -6.51; Ta -0.37 -4.78 4.65; Ta 0.36 4.84 4.63; Cu 0.80 1.28 -6.56; Cu 2.00 -0.93 -6.42; Cu -1.75 1.30 -6.54; Ta -0.01 0.07 6.90; Cu 2.06 4.95 -4.45; Cu 0.74 -3.11 -6.39; Cu -3.01 -0.90 -6.52; Cu 3.30 1.28 -6.46; Cu -1.77 -3.12 -6.46; Cu -0.50 3.48 -6.50; Ta -2.26 1.78 6.87; Ta 1.02 2.66 6.88; Ta -1.02 -2.56 6.97; Ta 2.27 -1.73 6.95; Cu -1.76 -6.02 -4.35; Ta -3.31 -0.85 6.86; Ta 3.26 0.90 6.90; Cu 2.06 3.49 -6.55; Cu 3.27 -3.10 -6.45; Cu -4.30 1.30 -6.51; Ta -1.24 4.40 6.92; Cu -0.53 -5.29 -6.45; Cu 0.77 -0.19 -8.58; Cu -1.75 -0.18 -8.59; Cu -0.49 2.01 -8.58; Cu -3.05 -5.30 -6.43; Cu -0.52 -2.38 -8.53; Ta 2.04 5.26 6.92; Ta -1.99 -5.24 6.98; Cu 1.98 -2.38 -8.49; Cu 2.05 2.02 -8.60; Cu 3.26 -0.18 -8.50; Cu -0.78 1.64 9.10; Cu -3.04 2.00 -8.55; Cu -1.97 -0.56 9.09; Cu 0.46 -0.76 9.29; Cu -3.03 -2.37 -8.55; Cu 1.68 1.45 9.17; Cu 0.75 4.19 -8.54; Cu -4.28 -0.17 -8.58; Cu 0.73 -4.57 -8.50; Cu 2.94 -0.59 9.27; Cu -1.80 -4.57 -8.51; Cu 1.55 -2.90 9.28; Cu -3.61 1.46 9.09; Cu 4.52 -2.38 -8.51; Cu -0.87 -2.90 9.47; Cu 0.34 3.83 9.19; Cu -2.32 3.62 9.18; Cu 2.81 3.65 9.10; Cu 4.32 1.64 9.17; Cu -0.50 0.55 -10.66; Cu 0.74 -1.65 -10.61; Cu 2.02 0.56 -10.65; Cu -1.78 -1.63 -10.63; Cu -2.24 -4.98 9.49; Cu 0.76 2.73 -10.63; Cu -1.78 2.72 -10.58; Cu -3.03 0.54 -10.65; Cu 3.24 -1.65 -10.54; Cu 1.51 6.03 9.32; Cu -0.54 -3.85 -10.57; Cu 0.39 0.82 11.27; Cu 1.98 -3.85 -10.54; Cu -2.14 0.85 11.18; Cu -0.89 -1.34 11.36; Cu 1.65 -1.39 11.36; Cu -4.29 -1.63 -10.68; Cu -3.07 -3.82 -10.57; Cu -0.89 3.01 11.25; Cu 2.93 0.85 11.30; Cu 1.64 3.00 11.24; Cu 2.01 4.91 -10.58; Cu 0.38 -3.61 11.40; Cu -2.18 -3.53 11.45; Cu -3.43 2.97 11.35; Cu 4.13 -1.37 11.44; Cu -1.80 -6.04 -10.55; Cu 4.19 3.06 11.22; Cu 0.36 5.19 11.36; Cu 2.89 5.19 11.26"}, "run_times": ["relaxations with the learned potential PET-MAD, which propose the guest's sites, 4 runs (108 to 138 atoms): 87 to 1,028 s each on 16 vCPUs (AMD EPYC, Intel Xeon).", "r²SCAN relaxation, 13 runs (108 to 139 atoms): 95 to 1,191 s each on 8 vCPUs (AMD EPYC, Intel Xeon).", "r²SCAN single point, with a search for lower electronic states, in the DFT code, 7 runs (108 to 139 atoms): 354 to 2,173 s each on 16 vCPUs (AMD EPYC, Intel Xeon).", "r²SCAN single point, with a search for lower electronic states, in the DFT code, 3 runs (109 to 139 atoms): 40 to 91 s each on one H100.", "r²SCAN single point, with a search for lower electronic states, in the DFT code, 3 runs (108 to 139 atoms): 35 to 129 s each on one H200.", "PBEsol stresses of the perfect crystal, for its lattice, in the DFT code (1 atoms): 4 s on 16 vCPUs (AMD EPYC).", "PBEsol single point, with a search for lower electronic states, in the DFT code, 2 runs (108 to 109 atoms): 428 to 594 s each on 8 vCPUs (AMD EPYC).", "RPBE stresses of the perfect crystal, for its lattice, in the DFT code (1 atoms): 5 s on 16 vCPUs (AMD EPYC).", "RPBE single point, with a search for lower electronic states, in the DFT code, 2 runs (108 to 109 atoms): 426 to 596 s each on 8 vCPUs (AMD EPYC).", "PBEsol single point, with a search for lower electronic states, in the DFT code, 4 runs (138 to 139 atoms): 26 to 41 s each on one H200.", "RPBE single point, with a search for lower electronic states, in the DFT code, 4 runs (138 to 139 atoms): 30 to 54 s each on one H200.", "r²SCAN relaxation, 6 runs (138 to 139 atoms): 17 to 24 s each on one H200.", "r²SCAN relaxation (139 atoms): 19 s on one H100.", "PBEsol single point, with a search for lower electronic states, in the DFT code (139 atoms): 1,037 s on 16 vCPUs (AMD EPYC).", "RPBE single point, with a search for lower electronic states, in the DFT code (139 atoms): 1,451 s on 16 vCPUs (AMD EPYC)."]}